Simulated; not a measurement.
{"formula": "RbScF4", "space_group": "Cmcm", "property": "spin–orbit splittings at the band edges", "method": {"name": "r²SCAN with spin–orbit coupling", "program": "dft", "known_error": "In our tests on 11 semiconductors with no atom heavier than tellurium, r²SCAN's split-off energies were typically 5% under the measured ones (in Carrier and Wei, arXiv:cond-mat/0403409), while its gaps are usually too narrow, and its spin splittings have had only one test against measurement (Sakano et al., arXiv:1205.3005)."}, "notes": ["The bands, and so the gap, were made self-consistent with spin–orbit coupling, with no atom moved.", "The crystal has an inversion, which with time reversal keeps every level twofold, so no band's spins are split.", "The remaining notes are on the crystal's structure and ground state.", "The gap of a halide in r²SCAN is typically 25 to 35% too narrow, by our tests."], "values": {"r²SCAN_gap_without_the_coupling_eV": 6.91, "r²SCAN_gap_with_the_coupling_eV": 6.91, "valence_top_at": "Γ", "conduction_bottom_at": "Γ", "valence_spin_splitting_meV": 0, "valence_spin_splitting_coefficient_α_eV_Å": 0, "conduction_spin_splitting_meV": 0, "conduction_spin_splitting_coefficient_α_eV_Å": 0}, "structure": {"cell": {"a": 4.12, "b": 16.328, "c": 6.301}, "sites": [["Rb", "4c", 0, 0.3239, 0.25], ["Sc", "4c", 0, 0.0824, 0.25], ["F", "4a", 0, 0, 0], ["F", "4c", 0, 0.5754, 0.25], ["F", "8f", 0, 0.1691, 0.0362]], "relaxed_in": "r²SCAN", "starting_structure": "a calculated one from the Alexandria database"}, "ground_state": {"method": "r²SCAN", "program": "dft", "energy_above_hull_meV_per_atom": 19, "magnetic_order": "none"}, "notes_on_the_results": {"notes": ["Without the coupling, neither edge is a threefold level that lies clear of the other bands, so no split-off energy is given.", "The remaining notes are on the crystal's structure and ground state.", "Another structure of this formula, one from the Materials Project in space group Cmcm too but with its atoms arranged differently, lies 11 meV per atom below the crystal."]}, "run_times": {"this_property": ["r²SCAN+SOC single point with band energies (12 atoms, 48 k-points, with a search for the band edges over many further k-points): 8 s on 16 vCPUs (Intel Xeon)."]}}